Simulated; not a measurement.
{"formula": "Cs2BaPa2O7", "space_group": "I4/mmm", "property": "Bader charges", "method": {"name": "r²SCAN, with Bader's analysis of the density", "program": "our DFT code", "known_error": "In our tests on over 100 crystals, our DFT code's and VASP's mean charges of an element differed by 0.01 e in the median, and by about 0.3 e at most, in perchlorates, where our DFT code's match a calculation with all the electrons."}, "notes": ["A Bader charge is not an oxidation state: in a salt it's usually smaller, and in an alloy it also counts how the atoms share the space.", "Our own script averages the atoms' charges, and gives any maximum of the density on a bond between two like atoms of a non-metal or metalloid to those atoms.", "The values leave out spin–orbit coupling.", "The remaining notes are on the crystal's structure and ground state.", "Few compounds of Pa have been made, so a missing competing phase is likelier than usual.", "Where empty 5f levels set the gap, that in r²SCAN can be far narrower than a hybrid functional's, and we haven't tested it against measurement.", "With spin–orbit coupling a gap in r²SCAN is usually too narrow, so it needn't be nearer the real one than the gap without."], "structure": {"cell": {"a": 4.439, "c": 23.931}, "sites": [["Cs", "4e", 0, 0, 0.1938], ["Ba", "2a", 0, 0, 0], ["Pa", "4e", 0, 0, 0.4076], ["O", "2b", 0, 0, 0.5], ["O", "4e", 0, 0, 0.3234], ["O", "8g", 0, 0.5, 0.0823]], "relaxed_in": "r²SCAN", "starting_structure": "a calculated one from the Alexandria database"}, "values": {"mean_charges_e": {"Cs": 0.84, "Ba": 1.61, "Pa": 2.91, "O": -1.3}, "mean_basin_volumes_Å3": {"Cs": 35.0, "Ba": 23.7, "Pa": 15.7, "O": 15.8}}, "ground_state": {"method": "r²SCAN", "program": "our DFT code", "energy_above_hull_meV_per_atom": 0, "magnetic_order": "none"}, "run_times": {"this_property": ["Our DFT code, r²SCAN single point with Bader charges (12 atoms, 243 k-points): 16 s on 4 vCPUs (AMD EPYC)."]}}